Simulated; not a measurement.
{"material": "P6/mmm CoSn(0001) on P6₃/mmc Ti₂AlC(0001)", "family": "joints between two conductors", "design": {"substrate": "Ti2AlC", "film": "CoSn", "fit": 1}, "method": "One abrupt interface between two stoichiometric slabs in vacuum, at 0 K, with the film strained to the substrate. Indices are on the axes of each space group's standard setting. Each crystal was relaxed beforehand in r²SCAN+rVV10 in VASP. The learned potential PET-MAD ranked its faces and endings, and with D3 chose the arrangement, and but for magnetic metals and some other magnets set the film's thinning and inner displacements and each slab's far face, which DFT holds as they are. r²SCAN+rVV10 in our DFT code (PAW, 480 eV, dipole correction) relaxed up to 6 Å on each side of the interface, and the same atoms of each slab alone, for up to three pairs of endings. The values are those of the pair with the highest work of separation less the cost of its two cuts, which is the potential's less what the bare slabs gain in DFT.", "check_against_measurements": {"summary": "The works were compared with published values for 30 pairs. The 6 pairs of solid elements, whose values rest on estimated surface energies, were 0.27 J/m² off (root mean square), but the 24 of a metal on a carbide, nitride or boride, mostly measured as liquid drops and then raised by 28% (the median by which the solid metals' calculated surface energies exceed their liquids' measured surface tensions), were 1.3 J/m² too high on average, and their differences hardly beat predicting none (1.15 against 1.26 J/m²). The work functions of 41 faces, nearly all of elements, were 0.31 eV off, and 0.11 eV too low on average. Works between other compounds, and the distance, are unchecked. About a fifth of the library was added after this comparison: most of its magnets, ordered alloys and semimetals, every crystal of over 24 atoms, and those with Pr, Nd or a noble gas.", "properties": {"work of separation": {"bar": "missed, with an error in a change of 1.18 J/m², against a bar of 0.45 and 1.44 for predicting no change", "least_change_taken_as_resolved": "1.45 J/m²"}, "contact potential": {"bar": "missed, with an error in a change of 0.41 eV, against a bar of 0.30 and 0.82 for predicting no change", "least_change_taken_as_resolved": "0.45 eV"}}}, "warnings": ["CoSn is taken to have no magnetic order, and so has no spin here, whether or not r²SCAN would give it a moment.", "Nothing tests how far the two crystals would react in time, or whether this interface could be grown. Other faces, endings or oxygen contents can give very different values."], "substrate": {"formula": "Ti2AlC", "space_group": "P6_3/mmc", "lattice_lengths_A": [3.052, 3.052, 13.682], "face": "(0001)", "cells_in_the_ending": 1, "outer_planes_before_relaxing": "Ti, C at 1.1 Å, Ti at 2.3 Å", "on_the_relaxed_bare_face": "each element's outermost atom lies at a depth of 0.0 Å for Ti, 1.1 Å for C and 4.6 Å for Al", "bare_work_function_eV": 4.82}, "film": {"formula": "CoSn", "space_group": "P6/mmm", "lattice_lengths_A": [5.231, 5.231, 4.174], "face": "(0001)", "cells_in_the_ending": 1, "outer_planes_before_relaxing": "Co₃Sn, Sn₂ at 2.1 Å", "on_the_relaxed_bare_face": "each element's outermost atom lies at a depth of 0.0 Å for Sn and 0.3 Å for Co", "note": "The lattice lengths are the unstrained crystal's, and the bare levels the strained film's.", "bare_work_function_eV": 4.75}, "fit": "1 cell of CoSn(0001) on 3 of Ti₂AlC(0001), with [2-1-10] along [1-100], in 24.2 Å² and 42 atoms; the film is strained by +1.1% and +1.1% in the plane and −0.5% along its normal", "values": {"work_of_separation_J_per_m2": 4.98, "shortest_distance_across_A": 2.33, "contact_potential_eV": -0.07}, "standard_errors": {}, "definitions": {"work_of_separation_J_per_m2": "The energy to part the interface into two relaxed slabs, with the film still strained.", "shortest_distance_across_A": "The shortest distance between an atom of the substrate and one of the film.", "contact_potential_eV": "The film's work function less the substrate's, on the bare faces that join."}, "search": ["the learned potential PET-MAD, with D3's dispersion, relaxed 48 placings of 6 pairs of endings, and has a work of separation of 5.20 J/m² for this one", "Ti₂AlC ends, before relaxing and in one cell of its face, in Ti, C at 1.1 Å, Ti at 2.3 Å", "CoSn ends, before relaxing and in one cell of its face, in Co₃Sn, Sn₂ at 2.1 Å"], "other_endings": ["in the same DFT with Ti₂AlC ending in Al, Ti at 2.3 Å, which ranks 1.40 J/m² behind: contact potential +0.48 eV and work of separation 3.61 J/m², with a bare work function of 4.27 eV for Ti₂AlC and Co–Al nearest across (its joined cell's furthest atom, of Al, moved 0.61 Å)"], "bonding": "shortest distance across 2.33 Å (Co–Ti, the film's atom first); contacts within 1.17 times their covalent radii and 0.7 Å of both atoms' shortest: Co–Ti 12.4 per nm² at 2.33–2.35 Å, Sn–Ti 12.4 per nm² at 2.90–2.93 Å", "structure": {"cell_A": [[0.0, 5.286, 0.0], [-4.578, -2.643, 0.0], [0.0, 0.0, 38.4]], "symbols": "Al Ti C Ti Al Ti C Ti Al Ti C Ti Al Ti C Ti Al Ti C Ti Al Ti C Ti Sn Sn Co Co Co Sn Sn Sn Co Co Co Sn Sn Sn Co Co Co Sn", "substrate_atoms": 24, "positions_from_the_learned_potential_A": [[-3.05, 1.76, 7.25], [-1.52, 0.88, 9.48], [-3.05, -0.0, 10.65], [-3.05, 1.76, 11.79], [-1.53, 0.88, 14.04], [-3.05, 1.76, 16.29], [-3.05, -0.01, 17.44], [-1.54, 0.89, 18.6], [-4.57, -0.88, 7.25], [-3.05, 3.52, 9.48], [-4.58, 2.64, 10.65], [-4.58, -0.88, 11.79], [-3.05, -1.76, 14.04], [-4.58, -0.88, 16.29], [-0.0, 5.28, 17.42], [-3.05, 3.51, 18.62], [-1.52, 4.4, 7.25], [-4.58, 0.88, 9.48], [-1.52, 2.64, 10.65], [-1.52, 4.4, 11.79], [0.0, 3.52, 14.04], [-1.53, 4.4, 16.29], [-1.52, 2.64, 17.44], [-4.57, 0.88, 18.61], [-3.16, 0.03, 31.15], [-1.64, 2.68, 31.15], [-0.11, 2.68, 29.03], [-2.4, 1.35, 29.03], [-2.41, -1.29, 29.03], [-0.12, 0.03, 29.06], [-3.16, 0.03, 26.96], [-1.64, 2.68, 26.96], [-0.11, 2.67, 24.89], [-2.41, 1.36, 24.89], [-2.4, -1.29, 24.89], [-0.11, 0.03, 24.83], [-3.16, 0.04, 22.83], [-1.64, 2.67, 22.83], [-0.11, 2.55, 20.73], [-2.49, 1.4, 20.71], [-2.28, -1.22, 20.74], [-0.08, 0.02, 20.94]], "relaxed_positions_A": [[-3.05, 1.76, 7.25], [-1.52, 0.88, 9.48], [-3.05, -0.0, 10.65], [-3.05, 1.76, 11.79], [-1.53, 0.88, 14.04], [-3.06, 1.76, 16.3], [-3.06, 0.0, 17.44], [-1.55, 0.89, 18.63], [-4.57, -0.88, 7.25], [-3.05, 3.52, 9.48], [-4.58, 2.64, 10.65], [-4.58, -0.88, 11.79], [-3.05, -1.76, 14.04], [-4.59, -0.88, 16.31], [-0.01, 5.29, 17.44], [-3.06, 3.53, 18.63], [-1.52, 4.4, 7.25], [-4.58, 0.88, 9.48], [-1.52, 2.64, 10.65], [-1.52, 4.4, 11.79], [0.0, 3.52, 14.04], [-1.54, 4.41, 16.31], [-1.54, 2.65, 17.44], [-4.59, 0.88, 18.63], [-3.12, 0.02, 31.19], [-1.6, 2.66, 31.18], [-0.07, 2.67, 29.06], [-2.36, 1.34, 29.06], [-2.37, -1.3, 29.06], [-0.08, 0.02, 29.09], [-3.12, 0.02, 26.99], [-1.6, 2.66, 26.99], [-0.07, 2.63, 24.92], [-2.39, 1.36, 24.92], [-2.33, -1.28, 24.92], [-0.07, 0.02, 24.89], [-3.12, 0.02, 22.86], [-1.59, 2.66, 22.86], [-0.06, 2.53, 20.75], [-2.45, 1.4, 20.74], [-2.23, -1.24, 20.75], [-0.05, 0.01, 20.94]], "largest_force_eV_per_A": 0.016}, "run_times": ["structure search with the learned potential PET-MAD and D3 (42 atoms): 79 s on 16 vCPUs (AMD EPYC).", "r²SCAN+rVV10 relaxation of a slab in our DFT code, 5 runs (18 to 42 atoms): 20 to 89 s each on 16 vCPUs (AMD EPYC, Intel Xeon).", "r²SCAN+rVV10 single point of a slab in our DFT code, 5 runs (18 to 42 atoms): 24 to 85 s each on 16 vCPUs (AMD EPYC)."]}